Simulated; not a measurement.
{"formula": "ZnS", "space_group": "F-43m", "property": "a dopant's or impurity's charge states, levels and formation energy", "of": {"defect": "Bi on Zn's site"}, "series": ["Guests on Zn's site in ZnS (F-43m)", "Bi on Zn's site in different crystals"], "results": {"r²SCAN": {"method": {"name": "r²SCAN supercell at one k-point, searched from several starting structures in PBEsol, corrected for its size, and set against HSE06's band edges, with the energies of the states that are stable or nearly so from a larger supercell of 128 atoms", "program": "VASP 6.6.1 for the supercells and the alignment of the band edges, and our DFT code for the host's permittivities, gap in HSE06 and competing phases, with our own scripts for the search, the relaxations and the size correction", "known_error": "As it's run here, against 16 measured levels of s and p elements on a site (12 in Si or Ge), this method was 0.09 eV off on average, or 7% of the gap (34% at worst), where guessing mid-gap is 31% off. That passed our mark. It gave no value for 2 more. The tests of the method as it's run here weren't blind: the calculation, and our rules for which values count, were refined after results on those cases had been seen, though nothing was fitted to them. Formation energies were checked only for 8 interstitial 3d metals in Si, and were 0.43 eV (16%) from measured ones on average, and mostly too low.", "formation_energies": "They are VASP's, all raised by 0.01 eV, which is our DFT code's difference from it on single points at a charge of +1, each with its own elements. That is because VASP's PAW files here are lighter."}, "values": {"host_band_gap_in_HSE06_eV": 3.38, "stable_charges": [1, 0, -1], "further_charges_may_be_stable": true, "transition_levels": [{"charges": "+1/0", "above_valence_band_eV": 2.46, "below_conduction_band_eV": 0.92}, {"charges": "0/-1", "above_valence_band_eV": 3.13, "below_conduction_band_eV": 0.25}], "formation_energy_with_fermi_level_at_valence_band_top_eV": {"+1": -0.03, "0": 2.43, "-1": 5.56, "-2": 9.35, "-3": 13.14}, "formation_energy_with_fermi_level_in_mid_gap_eV": 1.66, "growth_for_these_energies": {"favours_the_defect": "most", "chemical_potentials_from_elements_at_0_K_eV": {"Bi": 0.0, "Zn": -1.26}, "in_equilibrium_with": ["elemental Bi", "solid Bi₂S₃ from the Materials Project"]}, "unpaired_electrons": {"+1": 0, "0": 1, "-1": 0}, "capture_of_a_carrier": {"charge_before": 0, "captures": "hole", "zero_phonon_line_eV": 2.46, "relaxation_energy_eV": 0.66, "mean_phonon_energy_meV": 22, "huang_rhys_factor": 30.1, "classical_barrier_to_nonradiative_capture_eV": 1.23, "emission_peak_if_radiative_eV": 1.8, "emission_width_at_300_K_eV": 0.45}}, "bader_charges": {"method": "Bader's partition of r²SCAN's density in our DFT code, on VASP's structures and spins, in units of e. They are usually much smaller than formal charges.", "by_the_cell's_charge": {"+2": {"guest": 1.36, "atom_that_it_replaces": 0.97, "nearest_neighbours": [{"element": "S", "count": 4, "mean_charge": -0.82, "in_the_perfect_crystal": -0.97}]}, "+1": {"guest": 1.32, "atom_that_it_replaces": 0.97, "nearest_neighbours": [{"element": "S", "count": 4, "mean_charge": -0.93, "in_the_perfect_crystal": -0.97}]}, "0": {"guest": 0.94, "atom_that_it_replaces": 0.97, "nearest_neighbours": [{"element": "S", "count": 4, "mean_charge": -0.96, "in_the_perfect_crystal": -0.97}]}, "−1": {"guest": 0.57, "atom_that_it_replaces": 0.97, "nearest_neighbours": [{"element": "Zn", "count": 2, "mean_charge": 0.94, "in_the_perfect_crystal": 0.97}, {"element": "S", "count": 4, "mean_charge": -0.98, "in_the_perfect_crystal": -0.97}]}}}, "second_code": {"method": "Our DFT code repeated the stable states in r²SCAN as single points on VASP's structures and spins, with its own PAW files and its own energies of the elements. It then searched each for a lower electronic state, with the spin free and the atoms held. The structures, the band edges, any change in a larger supercell and any hydrogen-like estimate are taken from the first calculation, so those aren't checked.", "levels_above_valence_band": {"(+1/0)": {"VASP_eV": 2.46, "dft_eV": 2.46, "difference_as_percent_of_the_gap": 0.1}, "(0/−1)": {"VASP_eV": 3.13, "dft_eV": 3.13, "difference_as_percent_of_the_gap": -0.1}}, "formation_energy_from_the_elements_in_mid_gap": {"VASP_eV": 2.9, "dft_eV": 2.92, "difference_as_percent": 0.5}, "search_by_charge": {"+2": "It found no state more than 0.05 eV lower.", "+1": "It found no state more than 0.05 eV lower.", "0": "It found no state more than 0.05 eV lower.", "−1": "It found no state more than 0.05 eV lower."}}, "g0w0": {"method": "Our DFT code ran G₀W₀ from r²SCAN, without spin–orbit coupling, on the host's own cell, with a k-mesh of 4×4×4, and on the defect's closed shells, with the supercell's 54 sites and one k-point. A closed shell's quasiparticle gives the level with the atoms held, and our own code corrects that for the cell's size, taking its charge as a point. VASP's energy of the relaxation that follows is added where an electron leaves, and subtracted where one arrives. A level that takes several electrons at once is the mean of its steps. These levels weren't converged in the cell's size or checked against measurements, and a d or f level can depend strongly on the functional from which G₀W₀ starts.", "host's_gap_eV": 3.76, "levels": {"(+1/0)": {"r²SCAN's_level_as_percent_of_HSE06's_gap": 73, "G₀W₀'s_level_above_its_valence_band_eV": 2.71, "as_percent_of_its_gap": 72, "steps": [{"from_charge": 1, "to_charge": 0, "G₀W₀'s_level_with_the_atoms_held_eV": 3.58, "r²SCAN's_relaxation_energy_eV": 0.84, "change_in_a_larger_supercell_eV": -0.03}]}, "(0/−1)": {"r²SCAN's_level_as_percent_of_HSE06's_gap": 93, "G₀W₀'s_level_above_its_valence_band_eV": 3.4, "as_percent_of_its_gap": 90, "steps": [{"from_charge": -1, "to_charge": 0, "G₀W₀'s_level_with_the_atoms_held_eV": 2.92, "r²SCAN's_relaxation_energy_eV": 0.51, "change_in_a_larger_supercell_eV": -0.03}]}}}}, "HSE06": {"method": {"name": "HSE06 supercell at one k-point, with the atoms relaxed from where r²SCAN left them after a search in PBEsol, and corrected for its size, with r²SCAN's changes of energy in a larger supercell of 128 atoms", "program": "Our DFT code, after the semilocal runs in VASP 6.6.1, with our own scripts for the search, the relaxations and the size correction", "known_error": "As it's run here, against 18 measured levels of s and p elements on a site (13 in Si or Ge), this method was 0.08 eV off on average, or 9% of the gap (36% at worst), and mostly too high, where guessing mid-gap is 32% off. That passed our mark. The tests of the method as it's run here weren't blind: the calculation, and our rules for which values count, were refined after results on those cases had been seen, though nothing was fitted to them."}, "values": {"host_band_gap_eV": 3.38, "stable_charges": [1, 0, -1], "further_charges_may_be_stable": true, "transition_levels": [{"charges": "+1/0", "above_valence_band_eV": 2.45, "below_conduction_band_eV": 0.93}, {"charges": "0/-1", "above_valence_band_eV": 3.07, "below_conduction_band_eV": 0.31}], "capture_of_a_carrier": {"charge_before": 0, "captures": "hole", "zero_phonon_line_eV": 2.45, "relaxation_energy_eV": 0.66, "mean_phonon_energy_meV": 23, "huang_rhys_factor": 28.3, "classical_barrier_to_nonradiative_capture_eV": 1.21, "emission_peak_if_radiative_eV": 1.79, "emission_width_at_300_K_eV": 0.45}}}, "DD-RSH-CAM": {"method": {"name": "DD-RSH-CAM supercell at one k-point, with the atoms relaxed from where r²SCAN left them after a search in PBEsol, and corrected for its size, with r²SCAN's changes of energy in a larger supercell of 128 atoms", "program": "Our DFT code, after the semilocal runs in VASP 6.6.1, with our own scripts for the search, the relaxations and the size correction", "known_error": "As it's run here, against 16 measured levels of s and p elements on a site (13 in Si or Ge), this method was 0.10 eV off on average, or 10% of the gap (42% at worst), and mostly too high, where guessing mid-gap is 31% off. That passed our mark. It gave no value for 2 more. The tests of the method as it's run here weren't blind: the calculation, and our rules for which values count, were refined after results on those cases had been seen, though nothing was fitted to them."}, "values": {"host_band_gap_eV": 4.09, "stable_charges": [1, 0, -1], "further_charges_may_be_stable": true, "transition_levels": [{"charges": "+1/0", "above_valence_band_eV": 2.86, "below_conduction_band_eV": 1.24}, {"charges": "0/-1", "above_valence_band_eV": 3.49, "below_conduction_band_eV": 0.61}], "capture_of_a_carrier": {"charge_before": 0, "captures": "hole", "zero_phonon_line_eV": 2.86, "relaxation_energy_eV": 0.64, "mean_phonon_energy_meV": 25, "huang_rhys_factor": null, "classical_barrier_to_nonradiative_capture_eV": 1.92, "emission_peak_if_radiative_eV": 2.22, "emission_width_at_300_K_eV": 0.44}}}}, "agreement": "The functionals r²SCAN, HSE06 and DD-RSH-CAM agree that this defect can turn positive (a donor level) or negative (an acceptor level), and that it is stable at a charge of +1, 0 and −1. A level counts here however deep it is, and needn't dope the crystal. Further charges may be stable in each. Of the levels that can be compared, (0/−1) differs most: r²SCAN, HSE06 and DD-RSH-CAM put it 93%, 91% and 85% of the way up their gaps, and differ by 8% of the gap. These results aren't independent: the hybrids start from r²SCAN's structures and spins, or from each other's, and try no other charge, and r²SCAN takes HSE06's band edges.", "formation_energy_from_the_elements_in_mid_gap": {"about": "The guest comes from its element at 0 K, and any atom that it replaces returns to its own, so no compound limits their chemical potentials. The Fermi level is in the middle of HSE06's gap, and each method has its own lowest charge there. The elements have r²SCAN's structures and magnetic orders in each method, but for weak moments and moves worth under 0.05 eV, and any change that r²SCAN found in a larger supercell is added in each. Unless it's noted otherwise, the r²SCAN and rev-vdW-DF2 values are VASP's, shifted by our DFT code's difference from it on single points in r²SCAN. The HSE06 value comes from the same code and supercells as its levels, with no dispersion forces. The rev-vdW-DF2 value comes from single points in VASP on r²SCAN's structures and spins, at each charge within 0.5 eV of the lowest in r²SCAN. HSE06's and rev-vdW-DF2's formation energies haven't been checked against measurements.", "r²SCAN": {"program": "VASP, shifted towards our DFT code", "charge": 1, "energy_eV": 2.92}, "HSE06": {"program": "our DFT code", "charge": 1, "energy_eV": 3.16, "by_charge_with_fermi_level_at_valence_band_top_eV": {"+1": 1.47, "0": 3.91, "−1": 6.99}}, "rev-vdW-DF2": {"program": "VASP, shifted towards our DFT code", "charge": 1, "energy_eV": 2.68}, "agreement": {"on_the_sign": "they agree", "spread_eV": 0.48, "spread_as_percent_of_the_mean_size": 16}}, "explaining_quantities": {"about": "These are for the first supercell, and the charges that came out stable, except those whose energy is only an estimate. Each functional relaxes from the last one's structure, and stops once it's predicted to gain under 8 meV more (16 in r²SCAN, after its first step), so distances may be a few hundredths of an Å off its own minimum, or still the last one's. One k-point can split bonds that should be equal, by as much as 6% for a soft centre in a narrow gap, and so a splitting of that size doesn't show a real distortion. A guest's move off its site may be false too. Orbitals are Kohn–Sham ones at the supercell's one k-point, which misses the band edges, and count from that functional's own valence-band top with no correction for the cell's charge, so they aren't transition levels. The nearest atoms needn't all be bonded.", "host_band_edges_on_r²SCAN's_structure_with_the_mean_potentials_aligned": {"r²SCAN": {"valence_band_top_eV": 0.0, "conduction_band_bottom_eV": 2.7}, "HSE06": {"valence_band_top_eV": -0.45, "conduction_band_bottom_eV": 2.92}}, "host_static_permittivity_in_r²SCAN_principal_values": [8.5, 8.5, 8.5], "r²SCAN": {"moments_and_shares": "within VASP's atomic spheres", "nearest_atoms_of_the_replaced_atom_Å": {"S": [2.33, 2.33, 2.34, 2.34]}, "by_charge": {"+2": {"is_settled": false, "no_atom_moved_in_this_functional": true, "nearest_atoms_Å": {"S": [2.6, 2.6, 2.6, 2.61]}, "guest_off_its_site_Å": 0.04, "largest_move_of_a_host_atom_Å": 0.31, "the_cell's_moment_μB": 1, "moment_on_the_guest_μB": 0.01, "highest_filled_orbital": {"eV": -0.17, "percent_on_the_guest": 0}, "lowest_empty_orbital": {"eV": 0.22, "percent_on_the_guest": 15}}, "+1": {"no_atom_moved_in_this_functional": true, "nearest_atoms_Å": {"S": [2.64, 2.64, 2.66, 2.66]}, "guest_off_its_site_Å": 0.11, "largest_move_of_a_host_atom_Å": 0.39, "the_cell's_moment_μB": 0, "highest_filled_orbital": {"eV": 0.13, "percent_on_the_guest": 14}, "lowest_empty_orbital": {"eV": 2.84, "percent_on_the_guest": 54}}, "0": {"nearest_atoms_Å": {"S": [2.62, 2.63, 2.65, 3.04]}, "guest_off_its_site_Å": 0.72, "largest_move_of_a_host_atom_Å": 0.5, "the_cell's_moment_μB": 1, "moment_on_the_guest_μB": 0.46, "highest_filled_orbital": {"eV": 1.89, "percent_on_the_guest": 56}, "lowest_empty_orbital": {"eV": 2.82, "percent_on_the_guest": 58}}, "-1": {"nearest_atoms_Å": {"S": [2.66, 2.66, 2.71, 3.21], "Zn": [3.02, 3.15]}, "guest_off_its_site_Å": 0.92, "largest_move_of_a_host_atom_Å": 0.74, "the_cell's_moment_μB": 0, "highest_filled_orbital": {"eV": 2.24, "percent_on_the_guest": 56}, "lowest_empty_orbital": {"eV": 3.29, "percent_on_the_guest": 50}}}}, "HSE06": {"moments_and_shares": "Hirshfeld's and Voronoi's, in our DFT code", "nearest_atoms_of_the_replaced_atom_Å": {"S": [2.33, 2.33, 2.34, 2.34]}, "by_charge": {"+2": {"is_settled": false, "nearest_atoms_Å": {"S": [2.57, 2.57, 2.57, 2.58]}, "guest_off_its_site_Å": 0.04, "largest_move_of_a_host_atom_Å": 0.28, "the_cell's_moment_μB": 1, "moment_on_the_guest_μB": 0.06, "highest_filled_orbital": {"eV": -0.04, "percent_on_the_guest": 12}, "lowest_empty_orbital": {"eV": 0.95, "percent_on_the_guest": 13}}, "+1": {"nearest_atoms_Å": {"S": [2.63, 2.63, 2.65, 2.65]}, "guest_off_its_site_Å": 0.12, "largest_move_of_a_host_atom_Å": 0.38, "the_cell's_moment_μB": 0, "highest_filled_orbital": {"eV": 0.33, "percent_on_the_guest": 12}, "lowest_empty_orbital": {"eV": 3.51, "percent_on_the_guest": 39}}, "0": {"nearest_atoms_Å": {"S": [2.62, 2.63, 2.64, 3.01]}, "guest_off_its_site_Å": 0.73, "largest_move_of_a_host_atom_Å": 0.5, "the_cell's_moment_μB": 1, "moment_on_the_guest_μB": 0.51, "highest_filled_orbital": {"eV": 2.09, "percent_on_the_guest": 44}, "lowest_empty_orbital": {"eV": 3.42, "percent_on_the_guest": 42}}, "-1": {"nearest_atoms_Å": {"S": [2.66, 2.67, 2.68, 3.2], "Zn": [3.0, 3.14]}, "guest_off_its_site_Å": 0.92, "largest_move_of_a_host_atom_Å": 0.74, "the_cell's_moment_μB": 0, "highest_filled_orbital": {"eV": 2.42, "percent_on_the_guest": 42}, "lowest_empty_orbital": {"eV": 3.99, "percent_on_the_guest": 35}}}}, "DD-RSH-CAM": {"moments_and_shares": "Hirshfeld's and Voronoi's, in our DFT code", "nearest_atoms_of_the_replaced_atom_Å": {"S": [2.33, 2.33, 2.34, 2.34]}, "by_charge": {"+2": {"is_settled": false, "nearest_atoms_Å": {"S": [2.56, 2.56, 2.56, 2.57]}, "guest_off_its_site_Å": 0.05, "largest_move_of_a_host_atom_Å": 0.27, "the_cell's_moment_μB": 1, "moment_on_the_guest_μB": 0.07, "highest_filled_orbital": {"eV": 0.14, "percent_on_the_guest": 14}, "lowest_empty_orbital": {"eV": 1.7, "percent_on_the_guest": 14}}, "+1": {"nearest_atoms_Å": {"S": [2.58, 2.59, 2.64, 2.64]}, "guest_off_its_site_Å": 0.15, "largest_move_of_a_host_atom_Å": 0.38, "the_cell's_moment_μB": 0, "highest_filled_orbital": {"eV": 0.55, "percent_on_the_guest": 13}, "lowest_empty_orbital": {"eV": 4.22, "percent_on_the_guest": 37}}, "0": {"nearest_atoms_Å": {"S": [2.62, 2.63, 2.63, 2.99]}, "guest_off_its_site_Å": 0.76, "largest_move_of_a_host_atom_Å": 0.5, "the_cell's_moment_μB": 1, "moment_on_the_guest_μB": 0.51, "highest_filled_orbital": {"eV": 2.29, "percent_on_the_guest": 44}, "lowest_empty_orbital": {"eV": 4.09, "percent_on_the_guest": 42}}, "-1": {"nearest_atoms_Å": {"S": [2.65, 2.66, 2.68, 3.18], "Zn": [3.0, 3.13]}, "guest_off_its_site_Å": 0.94, "largest_move_of_a_host_atom_Å": 0.74, "the_cell's_moment_μB": 0, "highest_filled_orbital": {"eV": 2.61, "percent_on_the_guest": 42}, "lowest_empty_orbital": {"eV": 4.65, "percent_on_the_guest": 36}}}}}, "structure": {"host": {"relaxed_in": "r²SCAN", "relaxed_by": "our DFT code", "cell": {"a": 5.39}, "sites": [["Zn", "4a", 0, 0, 0], ["S", "4c", 0.25, 0.25, 0.25]], "starting_structure": "a measured one from the Crystallography Open Database"}, "defect_in_r²SCAN": {"supercell_vectors_Å": [[-8.085, 0.0, 8.085], [0.0, 8.085, 8.085], [-8.085, 8.085, 0.0]], "the_16_nearest_atoms_from_the_guest_by_charge_Å": {"+2, not settled": [["S", 1.49, -1.53, -1.48], ["S", -1.48, -1.53, 1.49], ["S", 1.52, 1.47, 1.52], ["S", -1.52, 1.48, -1.52], ["Zn", -2.77, 2.74, 0.07], ["Zn", 0.08, 2.74, -2.78], ["Zn", -0.06, 2.74, 2.78], ["Zn", 2.78, 2.74, -0.06], ["Zn", -2.76, 0.02, 2.77], ["Zn", -2.77, -0.11, -2.77], ["Zn", 2.77, 0.02, -2.76], ["Zn", 2.77, -0.11, 2.77], ["Zn", -0.06, -2.8, -2.76], ["Zn", -2.75, -2.8, -0.06], ["Zn", 2.76, -2.8, 0.07], ["Zn", 0.08, -2.8, 2.76]], "+1": [["S", 1.47, 1.62, 1.48], ["S", -1.5, 1.58, -1.49], ["S", 1.56, -1.43, -1.61], ["S", -1.61, -1.43, 1.56], ["Zn", 2.74, -2.65, 0.0], ["Zn", -0.02, -2.65, 2.75], ["Zn", -0.04, -2.65, -2.78], ["Zn", 2.71, 0.07, 2.73], ["Zn", -2.8, -2.65, -0.03], ["Zn", -2.76, 0.06, -2.75], ["Zn", 2.76, 0.16, -2.8], ["Zn", -2.81, 0.15, 2.76], ["Zn", 2.72, 2.86, -0.07], ["Zn", -0.08, 2.85, 2.73], ["Zn", 0.03, 2.84, -2.76], ["Zn", -2.76, 2.84, 0.04]], "0": [["S", 1.27, -1.09, -2.02], ["S", 1.15, 2.06, 1.16], ["S", -2.04, -1.09, 1.29], ["S", -1.71, 1.86, -1.69], ["Zn", 2.41, -2.27, -0.36], ["Zn", -0.38, -2.27, 2.43], ["Zn", 2.38, 0.5, 2.4], ["S", 0.96, -3.54, 0.98], ["Zn", -0.39, -2.24, -3.12], ["Zn", -3.16, -2.24, -0.36], ["S", 3.67, -0.84, 0.99], ["S", 0.96, -0.84, 3.7], ["Zn", 2.38, 0.57, -3.15], ["Zn", -3.17, 0.56, 2.41], ["Zn", 2.35, 3.26, -0.41], ["Zn", -0.43, 3.25, 2.37]], "-1": [["S", -1.53, -0.82, 2.02], ["S", 2.01, -0.79, -1.56], ["S", -1.08, 2.21, -1.14], ["Zn", -2.41, -1.82, 0.11], ["Zn", 0.21, -1.87, -2.53], ["S", 1.63, 2.31, 1.54], ["Zn", 0.24, -1.87, 2.99], ["Zn", -2.41, 0.85, -2.48], ["Zn", 3.05, -1.87, 0.17], ["S", -1.09, -3.29, -1.18], ["S", 1.57, -3.14, 1.5], ["Zn", -2.51, 0.96, 3.0], ["S", -3.82, -0.49, -1.17], ["S", -1.09, -0.49, -3.88], ["Zn", 3.04, 0.95, -2.56], ["Zn", 2.9, 0.94, 2.82]]}}}, "notes": {"on all the methods": ["Charges from +3 to −3 were calculated, in a supercell of 54 atoms whose images lie 11.4 Å apart. There, at one mean-value k-point, away from Γ, VASP relaxed 87 defect structures with PBEsol, and then, with r²SCAN, the best at each charge that the defect held. A relaxation stops, often at its first step in the second functional, once it is predicted to gain under 4 meV more in the first or 8 meV in the second (16 after its first step), and that gain is counted. One that runs out of steps may have up to 50 meV left. The size correction (after Kumagai and Oba) uses a static permittivity of 8.5. Of the structures in PBEsol, 44 began from random distortions, at charges of +2, +1, 0, −1 and −2. Where PBEsol left other forms near the best there, the lowest few were relaxed in r²SCAN too. Last, eleven in PBEsol began from the best structure of a nearby charge. That stage found no clearly lower state that is counted.", "Only the nearest neighbours are listed, so longer bonds may be left out.", "Every value leaves out spin–orbit coupling, which in r²SCAN narrows the host's gap by 0.02 eV (1%).", "The host was relaxed with its symmetry kept. On a coarser k-mesh that both codes took, VASP's gap with the supercell's PAW files differs from our DFT code's in HSE06 by −0.023 eV (−0.7%), and in DD-RSH-CAM by −0.018 eV (−0.4%).", "DD-RSH-CAM's share of exact exchange comes from the electronic permittivity in r²SCAN, and wasn't made self-consistent. Fitted to the screening in the random-phase approximation on r²SCAN's bands, its inverse range is 1.30 Å⁻¹.", "The search can still miss a lower structure. In 91 settled defects of a random sample, twelve further random starting structures at each charge that they held lowered the least energy at some Fermi level by over 0.1 eV in 11, in r²SCAN's first supercell. The median of those falls was 0.4 eV (17% of the gap), and the largest 1.9 eV. Counting unstable charges too, 27 of 424 states fell by over 0.1 eV. This record's values include no such further random structures.", "To scale any error here, 0.1 eV is 3% of this crystal's gap in HSE06. The tests and other runs of ours that the methods' notes cite mostly used earlier builds of the programs."], "on r²SCAN": ["Aligned by the mean electrostatic potential, HSE06's valence-band top lies 0.45 eV below r²SCAN's, and its conduction-band bottom 0.22 eV above r²SCAN's, whose gap is 2.70 eV with the supercell's settings. Unless it is said below, a deep level stays put while those edges move, so its depth changes by that edge's shift.", "With r²SCAN, VASP also relaxed the states that are stable or nearly so in a larger supercell, of 128 atoms whose images lie 15.2 Å apart, and corrected them likewise. That changed their energies by −0.02 eV at +2, −0.08 eV at +1, −0.11 eV at 0, −0.15 eV at −1 and −0.01 eV at −2. The results include those changes, while the structures and the relaxation that follows a capture are the first cell's. Any other charge takes the change of the nearest one that was repeated. Counting from the valence-band top, the first cell alone gave (+2/+1) at 0.12 eV; (+1/0) at 2.49 eV; (0/−1) at 3.16 eV. Not all of that is settled.", "At a charge of +2, with one unpaired electron and 82% of the atoms' spin on four S, it has 4 S at 2.60 Å, where Zn had 4 S at 2.33 Å. At a charge of +1, it has 4 S at 2.65 Å, where Zn had 4 S at 2.33 Å. At a charge of 0, with one unpaired electron and 66% of the atoms' spin on one Bi, it has 4 S at 2.62 to 3.04 Å, where Zn had 4 S at 2.33 Å, and lies 0.7 Å off the site. At a charge of −1, it has 4 S at 2.66 to 3.21 Å and 2 Zn at 3.02 to 3.15 Å, where Zn had 4 S at 2.33 Å, and lies 0.9 Å off the site, and 2 S atoms have moved 0.6 to 0.7 Å away from the defect's site.", "At a charge of 0 the defect can capture a hole from the valence-band top, which frees 2.46 eV. The atoms then move, by 9.0 amu^½ Å in mass-weighted distance, and give 0.66 eV to phonons, so the emission peaks at 1.80 eV. Of that relaxation, 0.12 eV is the correction for the cell's size, mostly for the ions' polarisation beyond it. The motion and its forces are only those within the cell. By the forces that set off that motion, the phonons' mean energy is 22 meV, and so the Huang–Rhys factor is 30. That makes the band 0.28 eV wide at half its height in the cold, and 0.45 eV at 300 K. The two states' parabolas cross 1.2 eV up, which is the classical barrier to capture without light. Any error in HSE06's gap passes into these energies. Stiff modes rule the phonons' mean energy, so the Huang–Rhys factor is a lower bound. In our tests of an earlier version of this method in GaN, emission peaks were 0.15 to 0.9 eV too low, or 4 to 26% of its gap.", "Spin–orbit coupling is left out, and could move a level in the 6p shell of Bi by half an eV or more, though hardly one in its 6s shell.", "At a charge of +2 the last hole lies on the host, is repelled by the defect, and is bound by less than the valence-band top moves from r²SCAN to HSE06, so that charge isn't counted. Whether a charge more positive than +1 is stable isn't known, since that turns on an energy that this method can't give.", "These numbers aren't settled, and are only for information. With the Fermi level at the valence-band top, the formation energy came out at 0.50 eV at a charge of +3 and −0.08 eV at +2. Counted from the valence-band top, the runs put the level (+2/+1) at 0.06 eV.", "With the Fermi level less than 0.03 eV above the valence-band top its energy is below zero, so it would form until it had pushed the Fermi level back.", "HSE06 often makes so wide a gap too narrow, by a few tenths of an eV or, in the widest, by over 2 eV, so levels may lie further from one edge or both than is given, and one just inside the true gap may be missed. The edges' error also passes into the formation energies of charged states, and of those with a shallow or localised carrier.", "The chemical potentials rest on energies at 0 K in r²SCAN, by our DFT code, of the elements, the host and any competing phases, each relaxed within its symmetry and searched for lower magnetic states in small cells. Those phases were picked from lists of known and predicted crystals by earlier calculations and learned potentials' estimates, so one may have been missed. Unmeasured cells that seem to be only the host with a little of the guest weren't counted."], "on HSE06": ["Our DFT code then relaxed the perfect cell and eight of the defect's structures in HSE06, on the same lattice. The perfect cell's atoms hardly moved. The valence-band top is the perfect cell's highest level, moved by HSE06's step from its k-point to the true top, and the gap of 3.4 eV is HSE06's by our DFT code.", "A charge of +2 isn't counted, since in r²SCAN the last carrier at +2 lies on the host, and is repelled by the defect.", "At each structure's end our DFT code searched for a lower electronic state, with the net spin free. The atoms were held in that search, so it can miss a state that is lower only once they have moved. For the states that count it found none more than 0.03 eV lower.", "With r²SCAN, VASP also relaxed the states that are stable or nearly so in a larger supercell, of 128 atoms whose images lie 15.2 Å apart, and corrected them likewise. That changed their energies by −0.02 eV at +2, −0.08 eV at +1, −0.11 eV at 0, −0.15 eV at −1 and −0.01 eV at −2. HSE06 wasn't run in that cell, and its energies at those charges are given the same changes. Any other charge takes the change of the nearest one that was repeated.", "As the Fermi level rises through the gap, the defect's charge seems to go from +2 to +1, then 0, then −1. (+2/+1) isn't settled, and came out 0.05 eV above the valence-band top and 3.32 eV below the conduction-band bottom. (+1/0) lies 2.45 eV above the valence-band top and 0.93 eV below the conduction-band bottom. (0/−1) lies 3.07 eV above the valence-band top and 0.31 eV below the conduction-band bottom.", "Counting from the valence-band top, the study from r²SCAN's energies, in the same gap, has (+2/+1) at 0.06 eV; (+1/0) at 2.46 eV; (0/−1) at 3.13 eV. Not all of that study's levels are settled.", "At a charge of +2, with one unpaired electron and 75% of the atoms' spin on four S, it has 4 S at 2.57 Å, where Zn had 4 S at 2.33 Å. At a charge of +1, it has 4 S at 2.64 Å, where Zn had 4 S at 2.33 Å. At a charge of 0, with one unpaired electron and 51% of the atoms' spin on one Bi, it has 4 S at 2.62 to 3.01 Å, where Zn had 4 S at 2.33 Å, and lies 0.7 Å off the site. At a charge of −1, it has 4 S at 2.66 to 3.20 Å and 2 Zn at 3.00 to 3.14 Å, where Zn had 4 S at 2.33 Å, and lies 0.9 Å off the site, and 2 S atoms have moved 0.6 to 0.7 Å away from the defect's site.", "The defect's own relaxation in HSE06 gained 0.09 eV at +3, 0.03 eV at +2, 0.01 eV at +1, 0.01 eV at 0, 0.01 eV at −1, 0.02 eV at −2 and 0.03 eV at −3.", "At a charge of 0 the defect can capture a hole from the valence-band top, which frees 2.45 eV. The atoms then move, by 9.2 amu^½ Å in mass-weighted distance, and give 0.66 eV to phonons, so the emission peaks at 1.79 eV. Of that relaxation, 0.12 eV is the correction for the cell's size, mostly for the ions' polarisation beyond it. The motion and its forces are only those within the cell. By the forces that set off that motion, the phonons' mean energy is 23 meV, and so the Huang–Rhys factor is 28. That makes the band 0.29 eV wide at half its height in the cold, and 0.45 eV at 300 K. The two states' parabolas cross 1.2 eV up, which is the classical barrier to capture without light. Any error in HSE06's gap passes into these energies. Stiff modes rule the phonons' mean energy, so the Huang–Rhys factor is a lower bound. This hybrid's light, as it's calculated here, wasn't checked against measurement.", "Spin–orbit coupling is left out, and could move a level in the 6p shell of Bi by half an eV or more, though hardly one in its 6s shell. That near the valence-band top, and at so high a charge, (+2/+1) may not lie in the gap at all, given the error of the correction for the cell's size.", "HSE06 often makes so wide a gap too narrow, by a few tenths of an eV or, in the widest, by over 2 eV, so levels may lie further from one edge or both than is given, and one just inside the true gap may be missed."], "on DD-RSH-CAM": ["Our DFT code then relaxed the perfect cell and eight of the defect's structures in DD-RSH-CAM, on the same lattice. The perfect cell's atoms hardly moved. The valence-band top is the perfect cell's highest level, moved by DD-RSH-CAM's step from its k-point to the true top, and the gap of 4.1 eV is DD-RSH-CAM's by our DFT code. DD-RSH-CAM's share of exact exchange falls from 100% at short range to 18% at long range, which is the inverse of the crystal's electronic permittivity, and is half way between at 0.4 Å.", "A charge of +2 isn't counted, since in r²SCAN the last carrier at +2 lies on the host, and is repelled by the defect.", "At each structure's end our DFT code searched for a lower electronic state, with the net spin free. The atoms were held in that search, so it can miss a state that is lower only once they have moved. For the states that count it found none more than 0.03 eV lower.", "With r²SCAN, VASP also relaxed the states that are stable or nearly so in a larger supercell, of 128 atoms whose images lie 15.2 Å apart, and corrected them likewise. That changed their energies by −0.02 eV at +2, −0.08 eV at +1, −0.11 eV at 0, −0.15 eV at −1 and −0.01 eV at −2. DD-RSH-CAM wasn't run in that cell, and its energies at those charges are given the same changes. Any other charge takes the change of the nearest one that was repeated.", "As the Fermi level rises through the gap, the defect's charge seems to go from +2 to +1, then 0, then −1. (+2/+1) isn't settled, and came out 0.51 eV above the valence-band top and 3.58 eV below the conduction-band bottom. (+1/0) lies 2.86 eV above the valence-band top and 1.24 eV below the conduction-band bottom. (0/−1) lies 3.49 eV above the valence-band top and 0.61 eV below the conduction-band bottom.", "Counting from the valence-band top, the study from r²SCAN's energies, in HSE06's gap of 3.4 eV, has (+2/+1) at 0.06 eV; (+1/0) at 2.46 eV; (0/−1) at 3.13 eV. That puts (+2/+1) 3.32 eV, (+1/0) 0.92 eV and (0/−1) 0.25 eV below HSE06's conduction-band bottom. Not all of that study's levels are settled.", "At a charge of +2, with one unpaired electron and 77% of the atoms' spin on four S, it has 4 S at 2.56 Å, where Zn had 4 S at 2.33 Å. At a charge of +1, it has 4 S at 2.58 to 2.64 Å, where Zn had 4 S at 2.33 Å. At a charge of 0, with one unpaired electron and 51% of the atoms' spin on one Bi, it has 4 S at 2.62 to 2.99 Å, where Zn had 4 S at 2.33 Å, and lies 0.8 Å off the site. At a charge of −1, it has 4 S at 2.65 to 3.18 Å and 2 Zn at 3.00 to 3.13 Å, where Zn had 4 S at 2.33 Å, and lies 0.9 Å off the site, and 2 S atoms have moved 0.6 to 0.7 Å away from the defect's site.", "At a charge of −3 it can rearrange, but the best such structure that was found misses being stable by 0.46 eV where it comes nearest: it has 3 Zn at 2.61 to 2.70 Å and 2 S at 2.79 Å, where Zn had 4 S at 2.33 Å (of which 2 S are now 3.19 Å away), and lies 1.5 Å off the site, and one S atom has moved 1.9 Å away from the defect's site.", "The defect's own relaxation in DD-RSH-CAM gained 0.15 eV at +3, 0.05 eV at +2, 0.03 eV at +1, 0.02 eV at 0, 0.03 eV at −1, 0.04 eV at −2 and 0.06 eV at −3.", "At a charge of 0 the defect can capture a hole from the valence-band top, which frees 2.86 eV. The atoms then move, by 9.2 amu^½ Å in mass-weighted distance, and give 0.64 eV to phonons, so the emission peaks at 2.22 eV. Of that relaxation, 0.12 eV is the correction for the cell's size, mostly for the ions' polarisation beyond it. The motion and its forces are only those within the cell. By the forces that set off that motion, the phonons' mean energy is 25 meV. That makes the band 0.30 eV wide at half its height in the cold, and 0.44 eV at 300 K. The two states' parabolas cross 1.9 eV up, which is the classical barrier to capture without light. Any error in DD-RSH-CAM's gap passes into these energies. Stiff modes rule the phonons' mean energy, and far softer ones the atoms' motion, so that Huang–Rhys factor can't be trusted. This hybrid's light, as it's calculated here, wasn't checked against measurement.", "Spin–orbit coupling is left out, and could move a level in the 6p shell of Bi by half an eV or more, though hardly one in its 6s shell."]}, "run_times": ["HSE06 single point, with a search for lower states, in our DFT code, 2 runs (54 atoms): 88 to 116 s each on 8 vCPUs (AMD EPYC, Intel Xeon).", "HSE06 relaxation, with a search for lower states, in our DFT code, 9 runs (54 atoms): 53 to 766 s each on 8 vCPUs (AMD EPYC, Intel Xeon).", "HSE06 band edges of the host in our DFT code (2 atoms): 4 s on 16 vCPUs (AMD EPYC).", "DD-RSH-CAM single point, with a search for lower states, in our DFT code, 2 runs (54 atoms): 148 to 165 s each on 8 vCPUs (AMD EPYC, Intel Xeon).", "DD-RSH-CAM relaxation, with a search for lower states, in our DFT code, 9 runs (54 atoms): 70 to 1,310 s each on 8 vCPUs (AMD EPYC, Intel Xeon).", "DD-RSH-CAM band edges of the host in our DFT code (2 atoms): 7 s on 16 vCPUs (AMD EPYC).", "HSE06 single point of a reference in our DFT code, 2 runs (2 atoms): 15 to 16 s each on 8 vCPUs (AMD EPYC).", "r²SCAN single point, with a search for lower states, in our DFT code, 5 runs (54 atoms): 24 to 119 s each on 8 vCPUs (AMD EPYC, Intel Xeon).", "r²SCAN single point of a reference in our DFT code, 2 runs (2 atoms): 3 to 6 s each on 8 vCPUs (AMD EPYC).", "G₀W₀ of the host in our DFT code (2 atoms): 7 s on 16 vCPUs (AMD EPYC).", "G₀W₀ of a doped supercell in our DFT code, 2 runs (54 atoms): 42 to 45 s each on 16 vCPUs (AMD EPYC)."]}